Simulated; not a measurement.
{"formula": "La5Mg4Ag4", "space_group": "I4/m", "property": "plasma frequency and Fermi velocity", "method": {"name": "r²SCAN", "program": "The DFT code and BoltzTraP2 26.3.1", "known_error": "In our tests on 28 metals, its plasma frequencies missed the measured ones by 13% in the median and were mostly too high, most of all in the magnets Fe and FeSn, at 1.7 and 2.6 times the measured."}, "notes": ["BoltzTraP2 interpolated the bands from 1898 irreducible k-points. The sums over the Fermi surface are at 300 K, without spin–orbit coupling. The plasma frequency is Drude's, unscreened. All electrons are taken to have one mean free path λ, which isn't calculated. Correlations that make electrons heavier are left out."], "values": {"plasma_frequency_eV": 2.36, "rms_fermi_velocity_1e5_m_per_s": 2.37, "resistivity_times_mean_free_path_1e-16_ohm_m2": 23.0, "lowest_plasma_frequency_eV": 2.2, "highest_plasma_frequency_eV": 2.66, "resistivity_times_mean_free_path_along_best_axis_1e-16_ohm_m2": 19.1, "resistivity_times_mean_free_path_along_worst_axis_1e-16_ohm_m2": 25.5}, "structure": {"cell": {"a": 12.041, "c": 4.884}, "sites": [["La", "2a", 0, 0, 0], ["La", "8h", 0.2949, 0.3732, 0], ["Mg", "8h", 0.1005, 0.5798, 0], ["Ag", "8h", 0.0637, 0.2592, 0]], "relaxed_in": "r²SCAN", "starting_structure": "a calculated one from the Alexandria database"}, "ground_state": {"method": "r²SCAN", "program": "dft", "energy_above_hull_meV_per_atom": 47, "magnetic_order": "none"}, "notes_on_the_results": {"notes": ["The plasma frequency is 2.20 eV in the ab plane and 2.66 along c, with a root mean square of 2.36. On their own k-mesh, these sums have 1.03 states per eV and atom at the Fermi level.", "The resistivity times λ is 25.5 × 10⁻¹⁶ Ω m² in the ab plane and 19.1 along c, with a harmonic mean of 23.0."]}, "run_times": {"this_property": ["r²SCAN single point with band energies, 9 runs (13 atoms, 160 k-points): from 9 s (bands at 50 k-points) to 94 s (bands at 1,898 k-points) on 16 vCPUs (AMD EPYC), summing to 5.0 min.", "BoltzTraP2, band interpolation and Boltzmann transport, 5 runs (13 atoms, 9 bands): from 3 s (50 irreducible k-points) to 19 s (1,898 irreducible k-points) on 4 vCPUs (Intel Xeon), summing to 32 s.", "Together these used 83 vCPU-minutes."]}}